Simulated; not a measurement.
{"formula": "Sc2Rh2Ga3Ge", "space_group": "Cm", "property": "optical response and colour of a metal", "method": {"name": "r²SCAN", "program": "dft", "known_error": "In our tests on 21 metals, its reflectance near 633 nm missed the measured one by 4 percentage points in the median, but by 19 to 28 in copper, TiN and AuAl₂, and in an earlier test by 38 in VN."}, "notes": ["The spectrum is that of independent particles, without local fields or spin–orbit coupling. The free electrons' damping isn't calculated, but taken as 0.1 eV. The transitions between bands are smeared by 0.1 eV, and their lifetimes, which would smooth peaks and dips, are left out.", "A reflectance is a flat surface's at normal incidence, and the colour is that of its mirror reflection in daylight. They and ε are means over polarisations. The film is free-standing and has that mean ε, and the sunlight is AM1.5G. The sphere is far smaller than the wavelength, and a value for a range is a mean over photon energy.", "The lowest plasmon is taken as the first energy at which ε₁ rises through zero with an ε₂ under 2, or under 5 if that zero is sharp. The strongest peak of energy loss can lie far higher. Over 8 eV ε₁ often grazes zero, so the plasmon can be many eV wide, and another zero could have counted. Its energy hasn't been tested against measurement."], "structure": {"cell": {"a": 9.76, "b": 4.198, "c": 6.423, "beta": 90.44}, "sites": [["Sc", "2a", 0, 0, 0], ["Sc", "2a", 0.1639, 0, 0.5018], ["Rh", "2a", 0.2835, 0, 0.9906], ["Rh", "2a", 0.8804, 0, 0.5026], ["Ga", "2a", 0.4493, 0, 0.296], ["Ga", "2a", 0.4546, 0, 0.6967], ["Ga", "2a", 0.7138, 0, 0.1996], ["Ge", "2a", 0.7137, 0, 0.7972]], "relaxed_in": "r²SCAN", "starting_structure": "a calculated one from the Open Quantum Materials Database"}, "values": {"unscreened_plasma_energy_of_free_electrons_eV": 4.42, "least_unscreened_plasma_energy_over_polarisations_eV": 3.7, "polarisation_of_plasmon_and_onset": "in the direction in which the crystal conducts best", "lowest_plasmon_eV": 15.92, "interband_onset_eV": null, "reflectance_percent": {"450 nm": 47, "550 nm": 44, "633 nm": 54, "650 nm": 55}, "permittivity_at_633_nm": {"ε1": -2.3, "ε2": 16}, "interband_ε2": {"0.5 eV": 54, "0.75 eV": 31, "1 eV": 23, "1.25 eV": 19, "1.5 eV": 20, "2 eV": 15, "3 eV": 12, "5 eV": 9.4}, "plasmonic_quality_−ε1/ε2_at_633_nm": 0.14, "colour_CIELAB": {"L*": 74, "a*": 7, "b*": 0, "C*": 7}, "sunlight_absorbed_by_an_opaque_piece_percent": 44, "daylight_through_a_10_nm_film_percent": 32, "width_of_hyperbolic_range_eV": 0.0, "absorption_of_a_small_sphere_in_water_um2_per_um3": {"400 to 700 nm": 17, "700 to 1350 nm": 6.4}, "mean_interband_ε2_from_800_to_2500_nm": 27}, "ground_state": {"method": "r²SCAN", "program": "dft", "energy_above_hull_meV_per_atom": 40, "magnetic_order": "none"}, "notes_on_the_results": {"notes": ["The free electrons' plasma energy is 4.42 eV (5.1 along b, 4.4 at 6° from a and 3.7 nearly perpendicular to the ab plane). The plasmon is given for light polarised in the direction in which the crystal conducts best. That polarisation's ε₁ first rises through zero at 1.64 eV, but with an ε₂ of 14 that is too damped to count as a plasmon. The lowest zero that is sharp, or has little loss, is the plasmon at 15.92 eV.", "For light polarised in the direction in which the crystal conducts best, the ε₂ of the transitions between bands is already over 1 at 0.3 eV, the lowest energy that is looked at, so no onset is given. A clear window, in which it stays under 1 just above the plasmon, is looked for only where the plasmon lies under 5 eV.", "At 633 nm, by axis, ε is −6.0 + 15i along b, −3.1 + 17i nearly perpendicular to the ab plane and 2.2 + 17i at 4° from a. Depending on the polarisation, the reflectance runs from 49 to 58%, a contrast of 10 points by the unrounded values.", "The absorption of a small sphere of it in water has no strong, clear peak between 0.5 and 5 eV, but rises to 54 μm² per μm³ by 5 eV. The sphere's plasmon needs ε₁ near −3.5 and a small ε₂.", "From 1.09 eV to 2.27 eV, ε₁ is negative for one polarisation and positive for another, and that is the widest of several such stretches. But to count as hyperbolic it has to be larger in size than ε₂ in both, and no such range is 0.05 eV wide. Within that stretch it comes nearest at 1.28 eV, where ε is −13 + 15i along b and 7.9 + 19i at 9° from a."]}, "run_times": {"this_property": ["r²SCAN single point with independent-particle optics (8 atoms, 540 k-points, 270-point k-mesh for the optics, 116 bands, k·p interpolation between the k-points): 2.0 min on 4 vCPUs (AMD EPYC)."]}}